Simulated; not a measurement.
{"formula": "SnNb4Se8", "space_group": "C2/m", "property": "Bader charges", "method": {"name": "r²SCAN+rVV10, with Bader's analysis of the density", "program": "our DFT code", "known_error": "In our tests on over 100 crystals, our DFT code's and VASP's mean charges of an element differed by 0.01 e in the median, and by about 0.3 e at most, in perchlorates, where our DFT code's match a calculation with all the electrons."}, "notes": ["Sites are numbered by element in the order of the structure's list, and are given only where an element's atoms differ by 0.05 e or more.", "A Bader charge is not an oxidation state: in a salt it's usually smaller, and in an alloy it also counts how the atoms share the space.", "Our own script averages the atoms' charges, and gives any maximum of the density on a bond between two like atoms of a non-metal or metalloid to those atoms.", "Electrons between the atoms, as in an electride, count as an atom's unless the density has a maximum there.", "The values leave out spin–orbit coupling."], "structure": {"cell": {"a": 28.335, "b": 3.503, "c": 6.035, "beta": 102.27}, "sites": [["Sn", "2a", 0, 0, 0], ["Nb", "4i", 0.137, 0, 0.1265], ["Nb", "4i", 0.3631, 0, 0.3518], ["Se", "4i", 0.0752, 0, 0.7363], ["Se", "4i", 0.1969, 0, 0.8632], ["Se", "4i", 0.3053, 0, 0.6369], ["Se", "4i", 0.4221, 0, 0.7505]], "relaxed_in": "r²SCAN+rVV10", "starting_structure": "a calculated one, made by putting other elements into a structure from the Materials Project or the Crystallography Open Database and relaxing it with the learned potential PET-OMat"}, "values": {"mean_charges_e": {"Sn": 0.94, "Nb": 1.43, "Se": -0.83}, "charges_of_unlike_sites_e": {"Se1": -0.9, "Se2": -0.75, "Se3": -0.76, "Se4": -0.93}, "mean_basin_volumes_Å3": {"Sn": 23.7, "Nb": 14.3, "Se": 26.4}}, "ground_state": {"method": "r²SCAN+rVV10", "program": "our DFT code", "energy_above_hull_meV_per_atom": 24, "magnetic_order": "none"}, "run_times": {"this_property": ["Our DFT code, r²SCAN+rVV10 single point with Bader charges (13 atoms, 320 k-points): 33 s on 16 vCPUs (Intel Xeon)."]}}